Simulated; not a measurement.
{"formula": "YTiAl4", "space_group": "F-43m", "property": "orbital make-up of the electronic states", "method": {"name": "r²SCAN, with Löwdin's projections of the states", "program": "our DFT code", "known_error": "In our tests on 61 crystals, our DFT code and VASP agreed within 0.05 eV on a centre and 1 point on a share nine times in ten, but another choice of orbitals often changes a share by 10 to 60% of itself, and typically moves a centre by 0.1 eV, or by 0.3 for an early metal's d and 0.7 for a metal's p."}, "notes": ["Our DFT code projects the states on free atoms' orbitals, made orthogonal by Löwdin's method, and our own script averages over energy, so counts and shares are approximate.", "A shell's centre is the mean energy of the middle 80% of its filled states, over all its element's atoms, and its marks are the means around their 10% and 90% points. Its count includes its share of the bonds, so a formally empty shell has one too.", "Energies are from the Fermi level, and states are counted down to −17 eV. A shell may have gaps between its marks, so its centre is a mean and needn't be a level. Weight in a distant band can pull a mark far out, and the centre too.", "Densities of states are of both spins, and are converged to about 5%, except beside narrow peaks and in dips. Those at the Fermi level are averaged over about 0.1 eV, so beside a steep edge they take in its tail.", "The rest of the states lies in shells that aren't named, such as most elements' outer s, or in no orbital, as between the atoms. Most metals' empty p shells aren't projected on, so their neighbours' counts and shares take in part of that weight.", "The d shell of Y is wide enough to take in part of the neighbours' states, so its weight in the filled states and at the Fermi level can be too high.", "The remaining notes are on the crystal's structure and ground state.", "r²SCAN can give a metal moments that are too large, or that the real one lacks, and can choose the wrong order."], "values": {"filled_shells": {"Y 4d": {"electrons_per_atom": 2.4, "centre_eV": -2.09, "lower_mark_eV": -5.7, "upper_mark_eV": -0.3}, "Ti 3d": {"electrons_per_atom": 2.9, "centre_eV": -1.11, "lower_mark_eV": -3.2, "upper_mark_eV": -0.2}, "Al 3p": {"electrons_per_atom": 2.3, "centre_eV": -3.48, "lower_mark_eV": -7.6, "upper_mark_eV": -0.9}}, "states_at_the_fermi_level_per_eV_per_atom": 0.34, "mean_states_per_eV_per_atom_in_ranges_from_the_fermi_level": {"−1.5 to 0 eV": 0.59, "−0.3 to 0 eV": 0.56, "0 to 0.3 eV": 0.22, "0 to 1.5 eV": 0.57}, "shares_at_the_fermi_level_percent": {"Ti 3d": 33, "Al 3p": 31, "Y 4d": 26, "the rest": 10}, "states_at_the_fermi_level_per_eV_per_atom_of_its_element": {"Y 4d": 0.52, "Ti 3d": 0.66, "Al 3p": 0.16}}, "structure": {"cell": {"a": 7.584}, "sites": [["Y", "4a", 0, 0, 0], ["Ti", "4c", 0.25, 0.25, 0.25], ["Al", "16e", 0.6245, 0.6245, 0.6245]], "relaxed_in": "r²SCAN", "starting_structure": "a calculated one from the Alexandria database"}, "ground_state": {"method": "r²SCAN", "program": "our DFT code", "energy_above_hull_meV_per_atom": 89, "magnetic_order": "ferromagnetic"}, "notes_on_the_results": {"notes": ["Within 1.5 eV of the Fermi level the density of states, per eV and atom and averaged over about 0.1 eV, is highest (1.09) at +1.40 eV. Within 1.5 eV of the Fermi level it is lowest (0.20) at +0.20 eV."]}, "run_times": {"this_property": ["Our DFT code, r²SCAN single point with density of states (6 atoms, 8×8×8 k-mesh, 15×15×15 k-mesh for the density of states, spin-polarised): 50 s on 4 vCPUs (Intel Xeon)."]}}